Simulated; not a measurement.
{"material": "amorphous SiO₂/largely crystalline HfO₂ with an oxide layer of 75% V and 25% Tc", "family": "dipole layers between amorphous silica and largely crystalline hafnia", "design": {"dopant": "Tc", "codopant": "V", "share": 75}, "added_cations_1e14_per_cm2": {"Tc": 1.81, "V": 5.44}, "method": "Learned potentials made this structure. NEP89 quenched the two films, and PET-MAD relaxed them, and then, with every mass set to 25 u, melted the middle of the stack at 5000 K, held it at 3200 K for 4.5 ps, cooled it to 1400 K in 9 ps and then to 100 K, and relaxed it. r²SCAN at 500 eV (PAW, Γ point, dipole correction) then relaxed it for up to 12 steps, towards 0.12 eV/Å. Atoms tagged 0 stayed where the potentials put them, and those tagged 2 moved as one body. The undoped stacks' and crystalline oxides' values were calculated beforehand in the DFT code, with the same PAW files. A threshold shift is the vacuum step of a blank, which is the same stack with a layer of HfO₂, less this stack's. In trials with Tc alone, no chain of bonds joined the silica to the hafnia in 8 of 11 cells. The shift of such a cell is that of two separate faces with the oxide between them, and not of a bonded gate stack.", "check_against_measurements": "This method missed its check: for six elements, differences between mean shifts were 0.32 V off, where 0.25 was allowed and predicting no change gives 0.44. That supports a large change's direction, and not its size. The other quantities are unchecked. No measured shift was compared for Tc. No measured shift was compared for V.", "limits": "There is no silicon channel, gate metal or fixed charge, and the layer was put at the interface by hand. The potentials have no explicit long-range electrostatics. PET-MAD's energies favour large dipoles more than r²SCAN's do, so it probably exaggerates differences between layers. The slab's free faces can set its gap. The melt's height is fixed by an assumed volume for each oxide, which the added thickness mostly repeats.", "note": "This is one small glass. Its step scatters from glass to glass by 0.6 to 1.2 V, depending on the layer, so only the mean of many is a prediction. A state's shares are as the DFT code divides it among the atoms, and another division would give other shares.", "zero_of_the_shifts": "The blank only adds HfO₂ to HfO₂, which should shift nothing, yet its vacuum step lies 0.26 ± 0.05 V from that of the stack with no layer, for an unknown cause. So the zero of these shifts is unsure by about that much, and those from the blank were mostly more negative than the measured ones. This layer's mean shift is negative from the blank and positive from the stack with no layer, so the calculation doesn't show which way it moves a threshold.", "r2SCAN": {"vacuum_step_hafnia_less_silica_eV": -0.41, "slab_gap_eV": 1.345, "highest_filled_state_shares": {"O": 0.96, "Si": 0.0, "Hf": 0.04, "V": 0.0, "Tc": 0.0}, "lowest_empty_state_shares": {"O": 0.45, "Si": 0.0, "Hf": 0.03, "V": 0.05, "Tc": 0.47}, "threshold_shift_V": -1.209, "largest_force_left_eV_per_angstrom": 0.118, "dopants": {"Tc": {"effective_coordination_number": 3.85, "oxygen_bond_angstrom": 1.735, "share_of_its_oxygens_on_Si": 0.0, "share_of_its_oxygens_on_Hf": 0.5}, "V": {"effective_coordination_number": 3.78, "oxygen_bond_angstrom": 1.705, "share_of_its_oxygens_on_Si": 0.24, "share_of_its_oxygens_on_Hf": 0.52}}, "Si_O_Si_bridges": 45, "oxygens_on_one_Si": 6, "O_O_bonds": 0}, "structure_from_the_learned_potentials": {"cell_angstrom": [10.5, 10.5, 31.0], "elements": "O O O O O O Si Si O Si Si O Si Si O O O Si O O O O O Si O Si O O O O O O Si O O Si Si Si O Si O O O O Si O O O Si O O Si Si Si O Si O O O Si O Si O O O Si O O O Si O O O Hf O Hf O O Hf O O O O O Hf Hf O O O O O O Hf O Hf O O O O Hf O O O O O O Hf Hf Hf Hf O O Hf O O O Hf Hf O O O Hf O O O Hf Hf Hf O Hf O O O Hf Hf O O Hf O O O O O Hf V O O V O O O O O V O O V O Tc O O O O O V Tc O O O O O O O V", "tags": "010010110101110000001111100001100101110110010101000011100010001111111111211221122212122212112112111122211112121122222122212122222121121112112111111111111111111111111111111111", "positions_angstrom": [[6.141, 8.973, 7.552], [8.97, 7.225, 11.432], [9.391, 1.949, 9.312], [10.166, 5.298, 6.506], [0.801, 7.689, 10.114], [6.963, 2.756, 8.664], [8.324, 3.188, 9.412], [10.188, 10.422, 12.502], [1.742, 6.793, 5.734], [4.287, 8.797, 10.762], [8.683, 5.002, 7.112], [9.069, 0.337, 11.398], [8.702, 3.686, 12.239], [3.895, 10.179, 12.655], [5.403, 3.307, 6.706], [3.148, 7.397, 7.91], [1.824, 9.548, 8.235], [3.17, 6.574, 6.506], [3.683, 3.306, 8.684], [4.172, 9.455, 9.301], [5.232, 9.754, 11.756], [8.472, 2.641, 13.453], [8.239, 5.118, 12.783], [3.174, 3.681, 10.162], [4.576, 7.215, 10.565], [0.199, 6.823, 6.256], [8.494, 9.266, 6.828], [4.538, 7.1, 5.777], [6.724, 8.22, 5.256], [2.684, 2.236, 10.715], [5.94, 8.357, 18.219], [7.877, 6.436, 6.89], [0.592, 8.653, 8.822], [1.869, 4.654, 10.365], [10.077, 9.801, 9.305], [9.042, 0.416, 9.777], [0.085, 7.49, 11.554], [5.867, 6.64, 14.336], [7.638, 0.006, 9.066], [7.686, 6.396, 11.973], [3.902, 9.678, 14.174], [3.407, 5.007, 6.757], [8.854, 4.558, 8.685], [0.79, 6.167, 12.254], [5.357, 8.448, 6.195], [5.978, 5.759, 19.801], [4.016, 9.436, 6.537], [3.462, 1.225, 12.86], [8.147, 7.855, 6.046], [7.968, 3.675, 6.426], [6.979, 1.038, 6.719], [7.304, 10.127, 7.539], [2.184, 2.009, 12.245], [5.258, 5.774, 10.179], [3.371, 0.303, 17.767], [4.506, 4.257, 7.673], [0.11, 7.644, 7.658], [5.345, 5.358, 8.586], [6.749, 7.134, 13.07], [3.329, 9.028, 7.985], [9.567, 7.525, 5.278], [6.842, 2.643, 7.054], [7.841, 3.289, 10.947], [9.4, 10.421, 13.941], [2.96, 9.189, 11.69], [3.438, 8.273, 14.781], [4.402, 4.549, 10.852], [1.48, 2.027, 17.242], [6.774, 5.925, 10.72], [1.093, 4.623, 11.798], [0.216, 8.899, 12.347], [0.886, 1.038, 12.45], [10.364, 3.565, 25.742], [2.493, 6.43, 18.306], [10.29, 5.378, 21.88], [10.363, 10.256, 24.216], [5.113, 9.137, 23.929], [4.965, 3.582, 21.038], [5.056, 5.836, 21.534], [5.112, 6.415, 23.73], [5.114, 3.886, 23.92], [6.861, 3.566, 25.739], [5.006, 3.372, 18.388], [8.613, 9.141, 23.924], [5.179, 8.901, 21.699], [6.863, 5.004, 24.21], [10.365, 6.372, 25.682], [10.361, 1.122, 25.693], [1.641, 3.822, 20.732], [1.612, 9.136, 23.925], [0.644, 10.34, 15.972], [3.312, 5.02, 22.25], [1.612, 7.663, 25.313], [3.778, 10.358, 22.16], [5.378, 4.131, 16.515], [8.614, 3.891, 23.927], [10.157, 10.328, 21.888], [3.858, 8.422, 16.36], [3.206, 8.411, 19.031], [8.315, 6.313, 21.554], [5.12, 1.165, 23.732], [8.613, 6.418, 23.727], [3.36, 8.812, 25.744], [6.661, 10.469, 22.108], [3.838, 7.503, 21.632], [8.636, 9.67, 16.822], [8.855, 5.526, 17.448], [1.613, 2.417, 25.318], [6.608, 3.977, 19.602], [5.112, 7.665, 25.316], [4.32, 7.102, 14.091], [1.364, 8.164, 21.407], [10.365, 5.002, 24.21], [3.363, 6.369, 25.685], [1.617, 6.413, 23.727], [10.361, 8.813, 25.74], [3.363, 10.25, 24.215], [8.405, 0.944, 21.254], [6.862, 6.372, 25.684], [6.863, 8.814, 25.742], [8.614, 1.17, 23.732], [10.34, 4.108, 20.009], [1.615, 3.884, 23.923], [9.328, 8.01, 21.001], [3.364, 3.563, 25.741], [3.364, 5.002, 24.211], [8.612, 7.668, 25.312], [5.114, 2.418, 25.314], [3.365, 1.121, 25.685], [5.074, 1.431, 21.534], [1.609, 1.163, 23.735], [6.932, 4.951, 22.121], [5.016, 10.13, 20.04], [6.863, 10.256, 24.217], [3.371, 3.542, 19.782], [9.5, 2.401, 20.519], [10.239, 4.245, 17.959], [8.613, 2.418, 25.319], [6.633, 7.51, 21.682], [3.425, 5.707, 19.957], [6.867, 1.123, 25.693], [6.575, 2.638, 15.674], [2.417, 4.317, 18.115], [1.837, 6.107, 21.451], [0.132, 9.055, 20.796], [6.842, 2.064, 20.612], [4.575, 6.008, 17.304], [9.627, 0.1, 15.67], [8.1, 10.139, 19.674], [3.47, 3.373, 15.851], [10.374, 9.2, 18.936], [9.809, 6.666, 15.932], [5.84, 5.112, 14.792], [8.173, 2.895, 15.18], [0.948, 6.172, 19.544], [10.2, 3.819, 11.67], [0.954, 7.094, 15.903], [9.218, 1.783, 16.042], [3.278, 10.16, 19.296], [8.473, 7.392, 18.341], [1.259, 7.878, 17.317], [8.626, 4.401, 15.615], [6.443, 7.471, 15.665], [8.515, 5.093, 19.831], [8.756, 9.066, 18.477], [1.834, 3.49, 16.516], [1.708, 10.401, 19.94], [1.853, 7.956, 14.616], [0.757, 3.655, 15.241], [3.578, 1.592, 20.152], [7.095, 4.575, 17.619], [1.949, 3.566, 12.76], [1.91, 5.729, 16.288], [5.29, 7.596, 16.986]]}, "structure_after_r2SCAN": {"cell_angstrom": [10.5, 10.5, 31.0], "elements": "O O O O O O Si Si O Si Si O Si Si O O O Si O O O O O Si O Si O O O O O O Si O O Si Si Si O Si O O O O Si O O O Si O O Si Si Si O Si O O O Si O Si O O O Si O O O Si O O O Hf O Hf O O Hf O O O O O Hf Hf O O O O O O Hf O Hf O O O O Hf O O O O O O Hf Hf Hf Hf O O Hf O O O Hf Hf O O O Hf O O O Hf Hf Hf O Hf O O O Hf Hf O O Hf O O O O O Hf V O O V O O O O O V O O V O Tc O O O O O V Tc O O O O O O O V", "tags": "010010110101110000001111100001100101110110010101000011100010001111111111211221122212122212112112111122211112121122222122212122222121121112112111111111111111111111111111111111", "positions_angstrom": [[6.141, 8.973, 7.552], [9.071, 7.216, 11.37], [9.391, 1.949, 9.312], [10.166, 5.298, 6.506], [0.882, 7.711, 10.109], [6.963, 2.756, 8.664], [8.326, 3.187, 9.424], [10.239, 10.415, 12.528], [1.742, 6.793, 5.734], [4.337, 8.801, 10.761], [8.683, 5.002, 7.112], [9.091, 0.304, 11.426], [8.821, 3.698, 12.233], [4.011, 10.155, 12.685], [5.403, 3.307, 6.706], [3.148, 7.397, 7.91], [1.824, 9.548, 8.235], [3.17, 6.574, 6.506], [3.683, 3.306, 8.684], [4.172, 9.455, 9.301], [5.298, 9.801, 11.687], [8.787, 2.74, 13.535], [8.341, 5.127, 12.756], [3.276, 3.672, 10.194], [4.638, 7.221, 10.558], [0.199, 6.823, 6.256], [8.494, 9.266, 6.828], [4.538, 7.1, 5.777], [6.724, 8.22, 5.256], [2.823, 2.233, 10.778], [6.644, 8.56, 18.238], [7.877, 6.436, 6.89], [0.592, 8.653, 8.822], [1.992, 4.662, 10.394], [10.077, 9.801, 9.305], [9.045, 0.412, 9.798], [0.175, 7.494, 11.553], [6.27, 6.658, 14.493], [7.638, 0.006, 9.066], [7.797, 6.41, 11.953], [4.255, 9.648, 14.181], [3.407, 5.007, 6.757], [8.854, 4.558, 8.685], [0.882, 6.176, 12.253], [5.357, 8.448, 6.195], [6.679, 5.719, 20.114], [4.016, 9.436, 6.537], [3.458, 1.156, 12.941], [8.147, 7.855, 6.046], [7.968, 3.675, 6.426], [6.979, 1.038, 6.719], [7.304, 10.127, 7.539], [2.235, 1.987, 12.272], [5.323, 5.781, 10.183], [4.102, 0.325, 18.08], [4.506, 4.257, 7.673], [0.11, 7.644, 7.658], [5.345, 5.358, 8.586], [6.966, 7.164, 13.115], [3.329, 9.028, 7.985], [9.567, 7.525, 5.278], [6.842, 2.643, 7.054], [7.896, 3.262, 10.984], [9.601, 10.434, 14.042], [3.055, 9.135, 11.772], [3.891, 8.304, 14.961], [4.515, 4.53, 10.866], [2.096, 1.997, 17.45], [6.838, 5.956, 10.726], [1.17, 4.631, 11.795], [0.275, 8.89, 12.368], [0.92, 1.037, 12.383], [11.069, 3.483, 26.052], [3.176, 6.396, 18.633], [10.983, 5.31, 22.171], [11.068, 10.174, 24.526], [5.818, 9.055, 24.239], [5.674, 3.542, 21.33], [5.752, 5.774, 21.854], [5.817, 6.333, 24.04], [5.818, 3.804, 24.23], [7.566, 3.484, 26.049], [5.666, 3.398, 18.672], [9.318, 9.059, 24.233], [5.877, 8.837, 22.017], [7.568, 4.922, 24.52], [11.07, 6.29, 25.991], [11.066, 1.04, 26.003], [2.324, 3.768, 21.0], [2.317, 9.054, 24.234], [1.179, 10.41, 15.788], [4.002, 4.943, 22.549], [2.317, 7.581, 25.623], [4.493, 10.298, 22.457], [6.006, 4.212, 16.816], [9.319, 3.809, 24.237], [10.854, 10.267, 22.176], [4.425, 8.563, 16.487], [3.975, 8.383, 19.25], [9.009, 6.256, 21.879], [5.826, 1.083, 24.042], [9.318, 6.336, 24.037], [4.065, 8.73, 26.053], [7.377, 10.415, 22.413], [4.537, 7.446, 21.933], [9.373, 9.716, 17.072], [9.502, 5.504, 17.792], [2.318, 2.335, 25.628], [7.292, 3.935, 19.899], [5.817, 7.583, 25.626], [4.697, 7.053, 14.335], [2.058, 8.106, 21.682], [11.07, 4.92, 24.52], [4.068, 6.287, 25.995], [2.322, 6.331, 24.037], [11.066, 8.731, 26.05], [4.068, 10.168, 24.525], [9.102, 0.898, 21.581], [7.567, 6.29, 25.994], [7.568, 8.732, 26.052], [9.319, 1.088, 24.042], [11.022, 4.056, 20.307], [2.32, 3.802, 24.233], [10.005, 7.951, 21.304], [4.069, 3.481, 26.05], [4.069, 4.92, 24.52], [9.317, 7.586, 25.622], [5.819, 2.336, 25.624], [4.07, 1.039, 25.994], [5.792, 1.376, 21.856], [2.314, 1.081, 24.045], [7.645, 4.874, 22.418], [5.755, 10.062, 20.339], [7.568, 10.174, 24.527], [4.069, 3.492, 20.091], [10.176, 2.37, 20.84], [10.91, 4.209, 18.233], [9.318, 2.336, 25.629], [7.334, 7.447, 22.023], [4.116, 5.653, 20.26], [7.572, 1.041, 26.002], [7.171, 2.719, 15.933], [3.096, 4.272, 18.417], [2.526, 6.045, 21.777], [0.806, 8.989, 21.085], [7.543, 2.01, 20.911], [5.233, 6.12, 17.544], [10.122, 0.119, 15.728], [8.81, 10.132, 19.945], [4.105, 3.394, 16.147], [11.07, 9.148, 19.243], [10.422, 6.685, 16.321], [6.369, 5.16, 15.035], [8.716, 2.977, 15.31], [1.636, 6.139, 19.847], [10.27, 3.871, 11.549], [1.564, 7.09, 16.261], [9.8, 1.82, 16.069], [4.023, 10.125, 19.587], [9.108, 7.418, 18.637], [1.966, 7.898, 17.634], [9.224, 4.441, 15.834], [6.911, 7.58, 15.726], [9.212, 5.071, 20.087], [9.452, 9.081, 18.732], [2.469, 3.493, 16.814], [2.457, 10.339, 20.226], [2.305, 7.946, 14.89], [1.426, 3.688, 15.516], [4.313, 1.539, 20.462], [7.747, 4.569, 17.9], [1.953, 3.54, 12.782], [2.528, 5.717, 16.627], [5.863, 7.742, 17.123]]}, "run_times": ["melt and quench of 2 cells with the learned potential PET-MAD, 64 runs (174 atoms): 2,580 to 5,944 s each on 4 vCPUs (AMD EPYC, Intel Xeon).", "r²SCAN relaxation, 127 runs (174 atoms): 127 to 1,290 s each on 16 vCPUs (AMD EPYC, Intel Xeon).", "HSE06 single point, 4 runs (174 atoms): 1,443 to 2,003 s each on 16 vCPUs (Intel Xeon)."]}